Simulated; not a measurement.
{"formula": "ZnInGaTe3S", "space_group": "P1", "property": "band gap under pressure", "method": {"name": "r²SCAN+rVV10, from cells of slightly less and more volume with the shape and atoms relaxed, at 0 K", "program": "dft", "known_error": "In our tests of r²SCAN on nine mostly stiff crystals without moments, the gap's dE/d ln V was on average 1.0 eV from the measured one and its dE/dP 7 meV per GPa, though a soft crystal's error per GPa can be many times that."}, "notes": ["The slopes leave out spin–orbit coupling, which can change them.", "The remaining notes are on the crystal's structure and ground state.", "The gap in r²SCAN+rVV10 is typically 20 to 30% too narrow, by our tests.", "With spin–orbit coupling a gap in r²SCAN+rVV10 is usually too narrow, so it needn't be nearer the real one than the gap without."], "caution": "Some of these results are doubtful; see the notes after them.", "values": {"gap_slope_with_pressure_meV_per_GPa": 11.7, "gap_slope_with_log_volume_eV": -0.41, "least_direct_gap_slope_with_log_volume_eV": -2.48, "hydrostatic_bulk_modulus_GPa": 35.4}, "structure": {"cell": {"a": 5.995, "b": 6.001, "c": 7.109, "alpha": 113.42, "beta": 114.85, "gamma": 91.76}, "sites": [["Zn", "1a", 0, 0, 0], ["In", "1a", 0.4643, 0.4659, 0.9935], ["Ga", "1a", 0.6971, 0.2379, 0.473], ["Te", "1a", 0.0894, 0.6189, 0.7099], ["Te", "1a", 0.581, 0.062, 0.7119], ["Te", "1a", 0.8795, 0.8778, 0.2706], ["S", "1a", 0.3517, 0.3422, 0.2478]], "relaxed_in": "r²SCAN+rVV10", "starting_structure": "a calculated one from the Open Quantum Materials Database"}, "ground_state": {"method": "r²SCAN+rVV10", "program": "dft", "energy_above_hull_meV_per_atom": 39, "band_gap_eV": 1.48, "band_gap_with_spin_orbit_eV": 1.3, "magnetic_order": "none"}, "notes_on_the_results": {"notes": ["With 2% less and more volume (steps of 0.02 in ln V), and the shape and atoms relaxed, the pressure changes by +0.74 and −0.68 GPa, which is a bulk modulus of 35.4 GPa. Each 1% of volume changes a by 0.36%, b by 0.35% and c by 0.30%, and the angles too.", "The r²SCAN+rVV10 gap changes by +6 meV when squeezed and by −11 meV when stretched, so dE/d ln V is −0.41 eV and dE/dP is 11.7 meV per GPa. The two sides differ, so that slope is rough.", "The least direct gap changes by +46 meV when squeezed and by −53 meV when stretched, so its dE/d ln V is −2.48 eV and its dE/dP is 70.0 meV per GPa.", "A slope of under 1 eV in the volume is within the method's error, so even its sign is unsure."]}, "run_times": {"this_property": ["r²SCAN+rVV10 relaxation in a fixed cell, 9 runs (7 atoms, 210 k-points): from 15 s (1 step) to 51 s (5 steps) on 16 vCPUs (AMD EPYC), summing to 4.0 min.", "r²SCAN+rVV10 single point with band energies, 3 runs (7 atoms, 4×4×4 k-mesh, bands at 96 k-points): 10 to 12 s each on 16 vCPUs (AMD EPYC), summing to 33 s.", "Together these used 73 vCPU-minutes."]}}